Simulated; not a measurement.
{"formula": "CrFe4Ir", "space_group": "F-43m", "property": "plasma frequency and Fermi velocity", "method": {"name": "r²SCAN", "program": "The DFT code and BoltzTraP2 26.3.1", "known_error": "In our tests on 28 metals, its plasma frequencies missed the measured ones by 13% in the median and were mostly too high, most of all in the magnets Fe and FeSn, at 1.7 and 2.6 times the measured."}, "notes": ["BoltzTraP2 interpolated the bands from 104 irreducible k-points. The sums over the Fermi surface are at 300 K, without spin–orbit coupling. The plasma frequency is Drude's, unscreened. All electrons are taken to have one mean free path λ, which isn't calculated. Correlations that make electrons heavier are left out.", "These are the figures of the magnetic order that is given, and can change much with that order.", "The remaining notes are on the crystal's structure and ground state.", "r²SCAN puts the magnetic metals Cr, Fe and Co too low in energy beside many of their compounds, so one that has been made can seem unstable, most of all where that element is among its competing phases.", "r²SCAN can give a metal moments that are too large, or that the real one lacks, and can choose the wrong order."], "structure": {"cell": {"a": 6.716}, "sites": [["Cr", "4a", 0, 0, 0], ["Fe", "16e", 0.6245, 0.6245, 0.6245], ["Ir", "4c", 0.25, 0.25, 0.25]], "relaxed_in": "r²SCAN", "starting_structure": "a calculated one from the Alexandria database"}, "values": {"plasma_frequency_eV": 3.85, "rms_fermi_velocity_1e5_m_per_s": 3.92, "resistivity_times_mean_free_path_1e-16_ohm_m2": 13.6, "spin_polarisation_of_current_percent": -4}, "ground_state": {"method": "r²SCAN", "program": "dft", "energy_above_hull_meV_per_atom": 113, "magnetic_order": "ferrimagnetic"}, "notes_on_the_results": {"notes": ["The mean plasma frequency is 2.66 eV for the majority spin and 2.78 eV for the minority spin, which add in squares. In these sums the two spins have 0.13 and 0.33 states per eV and atom, with root-mean-square velocities of 5.12 and 3.34 × 10⁵ m/s. With one relaxation time, the current's spin polarisation is 4%, in favour of the minority spin."]}, "run_times": {"this_property": ["r²SCAN single point with band energies, 2 runs (6 atoms, 11×11×11 k-mesh, spin-polarised): 24 s (bands at 45 k-points) and 31 s (bands at 104 k-points) on 4 vCPUs (AMD EPYC).", "r²SCAN single point with band energies (6 atoms, 11×11×11 k-mesh, bands at 320 k-points, spin-polarised): 22 s on 16 vCPUs (AMD EPYC).", "BoltzTraP2, band interpolation and Boltzmann transport, 2 runs (6 atoms, 10 bands): 9 s (104 irreducible k-points) and 10 s (45 irreducible k-points) on 4 vCPUs (AMD EPYC).", "Together these used 11 vCPU-minutes."]}}